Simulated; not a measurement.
{"formula": "K4MgW3O12", "space_group": "P-1", "property": "refractive index and optical absorption", "method": {"name": "r²SCAN by independent particles, moved to HSE06's gap, without excitons, local fields, phonons or spin–orbit coupling", "program": "dft", "known_error": "In our tests on 54 crystals with direct gaps over 1.2 eV, it missed the refractive index measured below the gap by 3% on average, while Abbe numbers were about a quarter too high, and absorption near the edge was often only half the measured."}, "notes": ["If p, d or f levels of W form a band edge, spin–orbit coupling mixes them, which can brighten a weak or forbidden transition, though not one that parity forbids.", "The onsets share the error of HSE06's gap. In our tests on 35 oxides of early transition metals to which it gave over 4 eV, HSE06's gap was always wider than the measured one, mostly an edge of absorption, by 1.0 eV on average.", "The remaining notes are on the crystal's structure and ground state.", "In a wide-gap oxide of Ti, V, Nb, Ta, Mo or W, the gap in r²SCAN is typically 0 to 15% below the measured edge of absorption, by our tests."], "structure": {"cell": {"a": 7.791, "b": 9.92, "c": 9.964, "alpha": 93.2, "beta": 106.26, "gamma": 105.86}, "sites": [["K", "1a", 0, 0, 0], ["K", "1d", 0.5, 0, 0], ["K", "2i", 0.1422, 0.5635, 0.8843], ["K", "2i", 0.2451, 0.5269, 0.4717], ["K", "2i", 0.2817, 0.2401, 0.7774], ["Mg", "2i", 0.3395, 0.1222, 0.4512], ["W", "2i", 0.1162, 0.8516, 0.6088], ["W", "2i", 0.2616, 0.8151, 0.2554], ["W", "2i", 0.3809, 0.3585, 0.1906], ["O", "2i", 0.0543, 0.6973, 0.272], ["O", "2i", 0.1123, 0.1472, 0.4956], ["O", "2i", 0.1045, 0.6739, 0.6296], ["O", "2i", 0.1764, 0.9494, 0.7778], ["O", "2i", 0.2041, 0.4422, 0.1411], ["O", "2i", 0.2571, 0.9954, 0.268], ["O", "2i", 0.2672, 0.7825, 0.0814], ["O", "2i", 0.2965, 0.9237, 0.5294], ["O", "2i", 0.3404, 0.2171, 0.0563], ["O", "2i", 0.387, 0.3017, 0.3603], ["O", "2i", 0.4001, 0.5137, 0.7854], ["O", "2i", 0.4659, 0.7807, 0.3676]], "relaxed_in": "r²SCAN", "starting_structure": "a measured one from the Crystallography Open Database"}, "values": {"refractive_index_at_long_wavelengths": 1.72, "electronic_permittivity": 2.95, "refractive_index_at_589_nm": 1.74, "refractive_index_at_589_nm_by_polarisation": {"at 52° from a": 1.74, "at 27° from b": 1.75, "at 36° from c": 1.75}, "birefringence_at_long_wavelengths": 0.011, "birefringence_at_589_nm": 0.012, "abbe_number": 41, "onset_of_direct_absorption_at_1_per_μm_eV": 6.53, "onset_above_band_gap_eV": 0.13, "onset_of_direct_absorption_at_10_per_μm_eV": 6.6, "direct_absorption_at_589_nm_per_μm": 0, "efficiency_of_an_ideal_solar_cell_0.5_μm_thick_by_direct_absorption_percent": 0.0}, "ground_state": {"method": "r²SCAN", "program": "dft", "energy_above_hull_meV_per_atom": 4, "magnetic_order": "none"}, "notes_on_the_results": {"notes": ["Every transition is moved up by 1.01 eV, which makes the least direct gap 6.42 eV, as in HSE06. That is also its band gap, to within 0.02 eV.", "The transition across r²SCAN's least direct gap, at Γ, is weak: its Kane energy 2|p|²/m is 0.15 eV, as a mean over polarisations. That is summed over the 2 transitions within about 0.03 eV of the lowest. The first transition at that point whose mean Kane energy is 1 eV or more lies 0.37 eV higher.", "The polarisations' onsets lie close together: their spread, from where one reaches 1 per μm to where all do, is 0.08 eV.", "Up to 13 eV, the mean ε₂, smoothed by 0.1 eV, has peaks of 5.5 at 7.1 eV, 3.3 at 8.8 eV and 4.0 at 11.2 eV."]}, "run_times": {"this_property": ["HSE06 single point with band energies (40 atoms, 12 k-points, bands at 8 k-points): 47 s on 32 vCPUs (AMD EPYC).", "r²SCAN single point with independent-particle optics (40 atoms, 24 k-points, 330 bands, k·p interpolation between the k-points): 73 s on 16 vCPUs (AMD EPYC).", "r²SCAN single point with independent-particle optics (40 atoms, 24 k-points, 1 k-point for the optics, 114 empty bands): 35 s on 16 vCPUs (AMD EPYC).", "Together these used 54 vCPU-minutes."]}}